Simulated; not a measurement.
{"formula": "SrPdSnSb", "space_group": "Cmcm", "property": "optical response and colour of a metal", "method": {"name": "r²SCAN+rVV10", "program": "dft", "known_error": "In our tests on 21 metals, its reflectance near 633 nm missed the measured one by 4 percentage points in the median, but by 19 to 28 in copper, TiN and AuAl₂, and in an earlier test by 38 in VN."}, "notes": ["The spectrum is that of independent particles, without local fields or spin–orbit coupling. The free electrons' damping isn't calculated, but taken as 0.1 eV. The transitions between bands are smeared by 0.1 eV, and their lifetimes, which would smooth peaks and dips, are left out.", "A reflectance is a flat surface's at normal incidence, and the colour is that of its mirror reflection in daylight. They and ε are means over polarisations. The film is free-standing and has that mean ε, and the sunlight is AM1.5G. The sphere is far smaller than the wavelength, and a value for a range is a mean over photon energy.", "The lowest plasmon is taken as the first energy at which ε₁ rises through zero with an ε₂ under 2, or under 5 if that zero is sharp. The strongest peak of energy loss can lie far higher. Over 8 eV ε₁ often grazes zero, so the plasmon can be many eV wide, and another zero could have counted. Its energy hasn't been tested against measurement."], "values": {"unscreened_plasma_energy_of_free_electrons_eV": 4.09, "least_unscreened_plasma_energy_over_polarisations_eV": 2.74, "polarisation_of_plasmon_and_onset": "along a", "lowest_plasmon_eV": 12.41, "interband_onset_eV": null, "reflectance_percent": {"450 nm": 45, "550 nm": 54, "633 nm": 56, "650 nm": 56}, "permittivity_at_633_nm": {"ε1": -4.6, "ε2": 17}, "interband_ε2": {"0.5 eV": 41, "0.75 eV": 35, "1 eV": 33, "1.25 eV": 22, "1.5 eV": 16, "2 eV": 16, "3 eV": 8.3, "5 eV": 6.4}, "plasmonic_quality_−ε1/ε2_at_633_nm": 0.27, "colour_CIELAB": {"L*": 78, "a*": 1, "b*": 9, "C*": 9}, "sunlight_absorbed_by_an_opaque_piece_percent": 42, "daylight_through_a_10_nm_film_percent": 33, "width_of_hyperbolic_range_eV": 0.0, "absorption_of_a_small_sphere_in_water_um2_per_um3": {"400 to 700 nm": 23, "700 to 1350 nm": 7.3}, "mean_interband_ε2_from_800_to_2500_nm": 29}, "structure": {"cell": {"a": 4.568, "b": 19.273, "c": 4.737}, "sites": [["Sr", "4c", 0, 0.1056, 0.25], ["Pd", "4c", 0, 0.3221, 0.25], ["Sn", "4c", 0, 0.7475, 0.25], ["Sb", "4c", 0, 0.4573, 0.25]], "relaxed_in": "r²SCAN+rVV10", "starting_structure": "a calculated one, made by putting other elements into a structure from the Materials Project or the Crystallography Open Database and relaxing it with the learned potential PET-OMat"}, "ground_state": {"method": "r²SCAN+rVV10", "program": "dft", "energy_above_hull_meV_per_atom": 58, "magnetic_order": "none"}, "notes_on_the_results": {"notes": ["The free electrons' plasma energy is 4.09 eV (4.6 along a, 2.7 along b and 4.6 along c). The plasmon is given for light polarised along a, where the crystal conducts best. That polarisation's ε₁ first rises through zero at 2.37 eV, but with an ε₂ of 5.2 that is too damped to count as a plasmon. The lowest zero that is sharp, or has little loss, is the plasmon at 12.41 eV.", "For light polarised along a, the ε₂ of the transitions between bands is already over 1 at 0.3 eV, the lowest energy that is looked at, so no onset is given. A clear window, in which it stays under 1 just above the plasmon, is looked for only where the plasmon lies under 5 eV.", "At 633 nm, by axis, ε is −2.0 + 9.0i along a, 1.2 + 23i along b and −13 + 19i along c. Depending on the polarisation, it reflects 46% along a, 55% along b and 69% along c, a contrast of 23 points.", "The absorption of a small sphere of it in water has no strong, clear peak between 0.5 and 5 eV, but rises to 74 μm² per μm³ by 5 eV. The sphere's plasmon needs ε₁ near −3.5 and a small ε₂.", "From 2.37 eV to 4.78 eV, ε₁ is negative for one polarisation and positive for another, and that is the widest of several such stretches. But to count as hyperbolic it has to be larger in size than ε₂ in both, and no such range is 0.05 eV wide. Within that stretch it comes nearest at 2.80 eV, where ε is 3.1 + 5.8i along a, −2.1 + 13i along b and −5.7 + 8.1i along c."]}, "run_times": {"this_property": ["r²SCAN+rVV10 single point with independent-particle optics (8 atoms, 320 k-points, 160-point k-mesh for the optics, 136 bands, k·p interpolation between the k-points): 1.7 min on 4 vCPUs (AMD EPYC)."]}}